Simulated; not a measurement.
{"material": "amorphous Al₃₆B₂₅Si₂₂Ge₁₇ oxide", "nominal_atomic_percent": {"Al": 13.36, "B": 9.28, "Ge": 6.31, "O": 62.89, "Si": 8.16}, "how_its_cells_were_made": "The learned potential PET-MAD-S 1.6 cooled 6 melts of about 98 atoms (starting temperature 3800 to 4400 K) at 100 to 120 K/ps, with its pressure corrected to DFT's, to 45% of their starting temperature, and then to 300 K in a few ps. VASP, in r²SCAN+rVV10 without spin, then relaxed each glass's atoms and volume at 0 K. Springs kept the hot anions from pairing. So fast a quench leaves more disorder than a real glass has, and the composition may really crystallise or unmix.", "cell": "Number 4 of 6. One cell's values scatter about the glass's.", "atoms_in_the_cell": {"Al": 13, "B": 9, "Ge": 7, "O": 63, "Si": 8}, "structure": {"method": "A learned potential's quench, last relaxed in r²SCAN+rVV10 by our DFT code.", "cubic_cell_side_angstrom": 10.968, "positions_angstrom": {"Al": [[3.91, 10.91, 10.31], [9.98, 3.45, 10.92], [1.33, 0.71, 3.87], [7.7, 0.48, 6.92], [6.19, 4.67, 4.73], [4.6, 5.58, 10.84], [1.89, 8.49, 3.45], [7.04, 3.35, 0.51], [9.1, 8.98, 2.43], [2.15, 7.55, 6.8], [6.54, 9.05, 9.26], [6.64, 7.45, 4.4], [3.74, 0.13, 2.66]], "B": [[1.16, 7.12, 10.66], [3.01, 4.33, 1.59], [2.02, 9.02, 9.31], [8.0, 2.92, 3.2], [5.97, 4.5, 7.7], [4.41, 7.11, 8.39], [10.81, 5.64, 4.13], [8.31, 7.72, 0.08], [8.61, 3.2, 5.63]], "Ge": [[8.94, 5.9, 6.17], [10.61, 1.08, 6.37], [10.81, 8.96, 5.09], [10.83, 7.17, 8.27], [3.81, 2.72, 4.83], [6.37, 10.01, 4.32], [3.94, 2.64, 8.04]], "O": [[1.67, 3.98, 1.7], [10.01, 8.72, 8.75], [5.34, 10.76, 3.19], [7.44, 6.15, 5.27], [7.0, 5.21, 8.3], [0.56, 1.41, 7.8], [0.59, 3.82, 6.97], [8.35, 3.9, 10.3], [7.14, 0.17, 5.34], [2.27, 10.19, 3.3], [4.41, 1.39, 9.23], [0.22, 10.71, 5.25], [3.66, 0.26, 0.97], [0.77, 6.49, 6.94], [1.72, 8.36, 10.48], [7.65, 8.75, 3.56], [2.83, 10.07, 9.3], [9.45, 8.69, 6.13], [3.04, 1.48, 3.77], [1.49, 8.55, 8.12], [5.21, 3.33, 4.11], [10.93, 4.32, 4.49], [5.69, 10.52, 9.85], [3.5, 4.98, 2.71], [5.72, 4.51, 6.4], [0.3, 1.06, 2.57], [7.55, 9.63, 7.84], [6.48, 1.89, 10.82], [1.45, 6.48, 0.85], [7.58, 8.75, 10.59], [0.0, 3.39, 9.53], [8.9, 1.94, 3.2], [5.59, 6.17, 3.7], [9.09, 10.62, 2.0], [8.92, 4.18, 6.48], [9.99, 6.47, 4.84], [8.31, 6.54, 10.28], [5.67, 8.66, 5.15], [0.33, 6.48, 9.79], [9.01, 1.91, 5.98], [10.26, 4.73, 1.11], [10.76, 8.76, 3.36], [3.71, 4.2, 0.46], [6.9, 1.35, 8.17], [9.21, 6.55, 7.73], [0.75, 1.99, 5.16], [1.51, 8.32, 5.23], [0.52, 6.11, 3.07], [7.78, 3.51, 4.53], [6.27, 4.88, 10.83], [4.77, 6.74, 1.19], [3.29, 7.55, 3.23], [2.56, 3.93, 5.15], [5.47, 7.93, 8.63], [7.33, 3.5, 2.2], [9.59, 1.94, 0.68], [5.19, 3.73, 8.54], [3.98, 1.95, 6.43], [9.43, 10.96, 7.29], [2.43, 3.12, 8.66], [9.05, 7.76, 1.22], [4.02, 6.21, 9.35], [3.75, 7.17, 7.17]], "Si": [[7.54, 5.25, 9.83], [4.26, 6.41, 2.66], [9.13, 9.37, 7.61], [1.02, 3.6, 5.45], [0.68, 5.27, 1.64], [6.06, 1.13, 9.51], [0.87, 2.95, 8.31], [9.76, 1.11, 2.04]]}}, "density": {"method": "The volume that VASP's r²SCAN+rVV10 gave after the learned potential's quench.", "known_error": "It was 4% from the measured density (root mean square) in 45 oxide glasses and dense films.", "g_per_cm3": 2.75}, "thermal_conductivity": {"method": "Calculated by the harmonic theory of Allen and Feldman, in r²SCAN+rVV10 without spin, by our plane-wave PAW DFT code. That relaxed the cell's atoms again at its volume, to 0.003 eV/Å, and found its force constants by perturbation theory, at 500 eV and Γ. They were interpolated to 4×4×4 wavevectors, with the long-ranged forces of the Born charges. A mode's diffusivity sums its couplings to the others by the heat flux, and we gave that sum's delta function a Gaussian's standard deviation of 1.5 meV, which is four spacings of the lower half of the modes. The modes have Bose–Einstein statistics, and the structure is frozen at every temperature. Anharmonicity, the long free paths of sound waves, any electrons' heat and a film's interfaces are left out.", "known_error": "It usually reads low, and it failed its check on films. For about 55 bulk oxide glasses at room temperature, it gave a median 0.8 of the measured value, and 0.65 to 1.1 for eight in ten. About a quarter of those were measured as diffusivities, which we multiplied by our own heat capacities. For 19 oxide and nitride films the median was 0.8 too, but that range was 0.5 to 1.6, and it predicted the changes between one laboratory's films no better than assuming none. In–Zn and In–Ga–Zn oxides read 0.45 to 0.75, and no oxide of Hf or Zr could be checked. Other temperatures are nearly unchecked, and the cold values can be much lower still, as Si₃N₄'s was at 100 K.", "at_300_k_w_per_m_k": 0.75, "along_x_y_and_z_at_300_k_w_per_m_k": [0.75, 0.72, 0.779], "by_temperature_w_per_m_k": {"100 K": 0.402, "150 K": 0.542, "200 K": 0.636, "250 K": 0.702, "300 K": 0.75, "400 K": 0.814, "500 K": 0.852, "600 K": 0.878}}, "dielectric_response": {"method": "Perturbation theory in r²SCAN+rVV10 by our DFT code, on a shifted 2×2×2 mesh, with the ions' part from the harmonic modes at Γ. One soft mode can dominate that part in a cell.", "known_error": "These weren't themselves checked against measurements. In 356 oxide cells both constants were a median 2% above those of a method in VASP, whose static constant erred by about 25% against measured oxides. That one was 1.6 to 1.8 times too high for five of nine films with much La or Zr, and only 0.4 to 0.6 of the four highest measured constants, those of Nb₂O₅, SrTa₂O₆, LaLuO₃ and a bismuth borate.", "electronic_dielectric_constant": 2.46, "static_dielectric_constant": 5.76, "mean_born_charges_e": {"Al": 2.77, "B": 2.19, "Ge": 3.23, "O": -1.64, "Si": 3.16}}, "run_times": ["r²SCAN+rVV10 relaxation, perturbation theory with a field and Allen–Feldman sums in our DFT code (100 atoms): 640 s on 16 vCPUs (AMD EPYC)."]}